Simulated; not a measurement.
{"subject": "Diffusion of one Ta adatom on Ir(100)", "series": ["Adatoms on Ir(100), in which the adatom changes", "Ta adatoms on metals' fcc (100) faces, in which the substrate's metal changes"], "substrate": "The cell has Ir₈₀ and one adatom, in 10.84 × 10.84 Å at 90°, and is 23.2 Å high. It was cut from the fcc crystal (a = 3.834 Å in r²SCAN+rVV10), with close-packed rows along x, and its lowest 32 atoms are held. The clean slab was relaxed in each semilocal method, also from one random shake, which found nothing lower by over 0.02 eV. No other reconstruction was tried, whatever the real face does.", "method": {"r²SCAN+rVV10": "Plane-wave PAW in the DFT code, with a cutoff of 570 eV (the middle of a smooth one), 3 × 3 k-points centred on Γ, Gaussian smearing of 0.15 eV extrapolated to zero, and a dipole correction. Sites and saddles were run without spin, unless a test of each found a lower magnetic state. Each site and saddle is converged to 0.03 eV/Å on DFT's own forces, and each saddle's DFT curvature along its path is negative or nearly zero, unless a doubt says otherwise. Forces had an SCF tolerance of 1e-6 eV an atom, which is looser than the default. Each energy had the default, and the program's search for lower electronic states.", "PBEsol": "Converged in the same way at its own lattice constant (-0.1%), with a cutoff of 420 eV. Its points began at r²SCAN+rVV10's, and it had no search of its own for other sites or paths.", "RPBE": "Converged in the same way at its own lattice constant (+1.4%), with a cutoff of 420 eV. Its points began at r²SCAN+rVV10's, and it had no search of its own for other sites or paths.", "search": "The learned potential PET-MAD-S v1.6.0 and then PET-OMAD-S v1.0.0, corrected to this case's 23 r²SCAN+rVV10 points, proposed the structures. From 5 unlike places it found 1 site and traced 1 path between sites, and 2 exchanges with one surface atom, of which DFT followed the lowest if it came within about 0.6 eV of the hops. Every energy here is DFT's, but which sites a saddle joins, and the stability of each point in other directions, rest on that corrected potential.", "left_out": "The energies have no zero-point or thermal part, and no spin–orbit coupling. The cell is neutral, and the surface has no defects but those named."}, "known_errors": ["Against 87 measured barriers on flat faces, mostly of metals, r²SCAN+rVV10's median error is 26% (0.08 eV), more often too high than too low, which misses our mark of 20%. Between cases that share an adatom or a substrate and differ by over 0.1 eV, it has the right order in 169 of 186 pairs, with a mean error of 47% of the mean difference. The measurements have errors too, and those of different laboratories sometimes differ severalfold. On the 67 that all three have, the median errors are 25% in r²SCAN+rVV10, 26% in PBEsol and 19% in RPBE.", "Against 26 measured adsorption energies of metal atoms, nearly all on metals, r²SCAN+rVV10's median error is 26% (0.53 eV; always guessing the measured median gives 15%), and it binds too strongly in 21. That misses our mark of 10%.", "A harder search from other starts, begun on another potential, was made for 24 random cases of this sort. It changed none of 31 barriers by over 0.03 eV, and 2 more had a value in only one of the searches. Rearranged structures are only met by chance, and it met one over 0.1 eV below the usual search's lowest in 1 of those cases. In one its lowest site was 1.6 eV (20%) higher.", "In 15 random cases on flat metals, two more layers with a finer k-mesh and more vacuum changed barriers by a mean of 0.01 eV (2% of their mean size) and at most 0.03 eV, and adsorption energies by a mean of 0.04 eV (1% or less of their mean size) and at most 0.14 eV. In 1 case the larger cell gave no barrier. In one more the two cells' lowest sites were unlike structures, 2.8 eV apart.", "In 11 random cases on flat metals, a wider cell changed barriers by a mean of 0.01 eV (3% of their mean size) and at most 0.07 eV, and adsorption energies by a mean of 0.04 eV (1% of their mean size) and at most 0.11 eV. In one more the two cells' lowest sites were unlike structures, 1.1 eV apart."], "meanings": "An adsorption energy is from the clean slab and the free atom, and is negative where the atom binds. A barrier for hopping is the highest saddle on the lowest route that was found from the adatom's lowest site to a copy of it, less that site's energy. A structure counts as rearranged, and not as a site, if an atom of the slab has left its place, or if the adatom lies over 2 Å below where it would touch the slab from above (by covalent radii). In an exchange the adatom takes a surface atom's place, and that atom becomes the adatom. Its barrier also counts from the lowest site.", "energies_eV": {"barrier for hopping, in the easiest direction": {"r²SCAN+rVV10": 1.592, "PBEsol": 1.555, "RPBE": 1.457}, "barrier for exchange with a surface atom": {"r²SCAN+rVV10": 1.286, "PBEsol": 1.42, "RPBE": 1.119}, "adsorption energy": {"r²SCAN+rVV10": -9.495, "PBEsol": -9.914, "RPBE": -8.443}}, "agreement_between_methods": ["The barrier for hopping spans 0.135 eV among these 3 methods, or 9% of their mean size.", "The adsorption energy spans 1.471 eV among these 3 methods, or 16% of their mean size.", "Of the easiest hop and exchange, exchange is lower in r²SCAN+rVV10, PBEsol and RPBE.", "They agree on the sign of each energy that more than one of them gives."], "rates_per_second": {"about": "At 25, 100, 250 and 400 °C, for crossing one copy of that saddle from the site that its barrier counts from, by transition-state theory with no tunnelling or recrossing. Every method takes r²SCAN+rVV10's prefactors, which treat the adatom alone, on a held slab, as a quantum harmonic oscillator. The prefactors haven't been checked against measurements, and an error of 0.1 eV in a barrier changes a rate 49-fold at 25 °C and 5.6-fold at 400 °C.", "hopping, in the easiest direction": {"prefactor": "2.2e12, 2.2e12, 2.2e12, 2.2e12 (from vibrations of 3.2, 3.2 and 5.5 THz at the site, and 4.1 and 6.1 THz across the saddle)", "r²SCAN+rVV10": "2.7e-15, 7.0e-10, 1.0e-3, 2.7e0", "PBEsol": "1.1e-14, 2.2e-9, 2.3e-3, 5.0e0", "RPBE": "5.2e-13, 4.6e-8, 2.0e-2, 2.7e1", "fastest_over_slowest": "1.9e2, 67, 20, 10"}, "exchange with a surface atom": {"prefactor": "2.2e12, 2.2e12, 2.2e12, 2.2e12 (assumed to be that for hopping in the easiest direction, so these rates may be tenfold off or more)", "r²SCAN+rVV10": "4.0e-10, 9.5e-6, 9.0e-1, 5.2e2", "PBEsol": "2.2e-12, 1.5e-7, 4.6e-2, 5.2e1", "RPBE": "2.7e-7, 1.7e-3, 3.7e1, 9.3e3", "fastest_over_slowest": "1.2e5, 1.2e4, 7.9e2, 1.8e2"}}, "routes_in_r²SCAN+rVV10": {"barrier for hopping, in the easiest direction": "Routes of this height span the whole plane. On the corrected potential one of them has 1 move, of 2.7 Å, and advances by (0.0, -2.7) Å.", "barrier for exchange with a surface atom": "On the corrected potential the Ir atom that is pushed out ends 3.8 Å from where the adatom was."}, "sites_and_saddles_in_r²SCAN+rVV10": {"lowest site": {"place": "a fourfold hollow", "nearest_neighbours_A": "4 Ir at 2.49", "height_over_the_clean_slab's_outermost_atom_A": 1.65, "most_displaced_atom_of_the_slab": "Ir, by 0.10 Å", "adatom's_Bader_charge_e": 1.31, "adatom's_Hirshfeld_moment_muB": 0.0, "change_in_the_work_function_eV": -0.98, "atoms_around_the_adatom_A": "Ta 0.00 0.00 0.00; Ir -1.37 1.38 -1.55; Ir -1.37 -1.38 -1.55; Ir 1.38 1.38 -1.55; Ir 1.38 -1.38 -1.55; Ir 0.01 0.00 -3.44"}, "saddle of the hop": {"energy_over_the_lowest_site_eV": 1.592, "place": "a bridge", "nearest_neighbours_A": "2 Ir at 2.30", "height_over_the_clean_slab's_outermost_atom_A": 1.82, "most_displaced_atom_of_the_slab": "Ir, by 0.15 Å", "adatom's_Bader_charge_e": 1.16, "adatom's_Hirshfeld_moment_muB": 0.0, "change_in_the_work_function_eV": -0.98, "adatom's_rough_share_of_the_motion_along_the_path": 0.95, "atoms_around_the_adatom_A": "Ta 0.00 0.00 0.00; Ir 1.49 0.00 -1.75; Ir -1.49 0.00 -1.75; Ir 1.36 -2.70 -1.78; Ir 1.36 2.70 -1.78; Ir -1.36 -2.70 -1.78; Ir -1.36 2.70 -1.78; Ir 0.00 -1.36 -3.61; Ir 0.00 1.36 -3.61"}, "saddle of the exchange": {"energy_over_the_lowest_site_eV": 1.286, "nearest_neighbours_A": "2 Ir at 2.43, 1 Ir at 2.44, 1 Ir at 2.76", "height_over_the_clean_slab's_outermost_atom_A": 1.52, "most_displaced_atom_of_the_slab": "Ir, by 1.44 Å, with its neighbours 2 Ir at 2.44, 1 Ta at 2.44 Å", "adatom's_Bader_charge_e": 1.37, "adatom's_Hirshfeld_moment_muB": 0.0, "change_in_the_work_function_eV": -0.63, "adatom's_rough_share_of_the_motion_along_the_path": 0.2, "atoms_around_the_adatom_A": "Ta 0.00 0.00 0.00; Ir -1.09 1.60 -1.47; Ir 1.60 -1.09 -1.47; Ir -1.70 -1.70 -0.40; Ir 1.65 1.65 -1.49; Ir 0.28 0.28 -3.31; Ir -2.42 0.29 -3.33; Ir 0.29 -2.42 -3.33"}, "end of the exchange": {"nearest_neighbours_A": "1 Ir at 2.47, 2 Ir at 2.69, 1 Ir at 2.74, 2 Ir at 2.75, 1 Ir at 2.80, 2 Ir at 2.81", "height_over_the_clean_slab's_outermost_atom_A": 0.22, "most_displaced_atom_of_the_slab": "Ir, by 2.56 Å, with its neighbours 1 Ta at 2.47, 2 Ir at 2.57, 1 Ir at 2.61 Å", "place": "in the place of the atom that it pushed out", "adatom's_Bader_charge_e": 1.69, "adatom's_Hirshfeld_moment_muB": 0.0, "change_in_the_work_function_eV": -0.44, "atoms_around_the_adatom_A": "Ta 0.00 0.00 0.00; Ir -1.37 -1.37 1.52; Ir -0.04 2.68 -0.22; Ir 2.68 -0.04 -0.22; Ir 1.31 1.31 -2.03; Ir -1.38 1.29 -1.99; Ir 1.29 -1.39 -1.99; Ir -1.38 -1.38 -2.00; Ir -2.81 -0.06 -0.16; Ir -0.06 -2.81 -0.16; Ir 2.66 2.66 -0.22; Ir -2.76 2.66 -0.22; Ir 2.66 -2.76 -0.22; Ir -2.77 -2.77 -0.19; Ir -0.05 -0.05 -3.96"}}, "clean_surface": {"work_function_eV": {"r²SCAN+rVV10": 5.73, "PBEsol": 5.68, "RPBE": 5.4}, "top_layer's_d_band_centre_from_the_Fermi_level_eV": {"r²SCAN+rVV10": {"Ir": -2.19}}}, "free_atom": {"moment_muB": {"r²SCAN+rVV10": 3.0, "PBEsol": 3.0, "RPBE": 3.0}}, "run_times": ["r²SCAN+rVV10 relaxation of a bulk metal in the DFT code (1 atoms): 12 s on 8 vCPUs (AMD EPYC).", "r²SCAN+rVV10 relaxation of a clean slab (80 atoms): 676 s on 16 vCPUs (AMD EPYC).", "search for sites and paths on the learned potential PET-MAD-S v1.6.0 (81 atoms): 223 s on 8 vCPUs (AMD EPYC).", "r²SCAN+rVV10 single points that steer the search in the DFT code, 2 runs (81 atoms): 304 to 828 s each on 16 vCPUs (AMD EPYC, AMD EPYC 9755).", "search for sites and paths on the learned potential PET-OMAD-S v1.0.0, corrected to the DFT points so far, 2 runs (81 atoms): 133 to 164 s each on 8 vCPUs (AMD EPYC).", "r²SCAN+rVV10 points that settle a minimum, and its search for lower states, in the DFT code, 2 runs (81 atoms): 1,683 to 2,917 s each on 16 vCPUs (AMD EPYC, Intel Xeon).", "r²SCAN+rVV10 points that settle a saddle, and its search for lower states, in the DFT code, 2 runs (81 atoms): 1,637 to 1,846 s each on 16 vCPUs (AMD EPYC, Intel Xeon).", "r²SCAN+rVV10 single point of a clean slab, with the search for lower states, in the DFT code (80 atoms): 773 s on 16 vCPUs (AMD EPYC).", "r²SCAN+rVV10 states of a free atom in the DFT code (1 atoms): 64 s on 8 vCPUs (AMD EPYC).", "r²SCAN+rVV10 single points for the adatom's vibrations in the DFT code, 2 runs (81 atoms): 678 to 935 s each on 16 vCPUs (Intel Xeon).", "PBEsol relaxation of a bulk metal in the DFT code (1 atoms): 8 s on 8 vCPUs (AMD EPYC).", "PBEsol relaxation of a clean slab, 2 runs (80 atoms): 42 to 250 s each on 16 vCPUs (AMD EPYC).", "PBEsol single point of a clean slab, with the search for lower states, in the DFT code (80 atoms): 277 s on 16 vCPUs (AMD EPYC).", "PBEsol states of a free atom in the DFT code (1 atoms): 16 s on 8 vCPUs (AMD EPYC).", "PBEsol points that settle a minimum, and its search for lower states, in the DFT code (81 atoms): 715 s on 16 vCPUs (Intel Xeon).", "PBEsol points that settle a saddle, and its search for lower states, in the DFT code, 2 runs (81 atoms): 463 to 596 s each on 16 vCPUs (AMD EPYC).", "RPBE relaxation of a bulk metal in the DFT code (1 atoms): 9 s on 8 vCPUs (AMD EPYC).", "RPBE relaxation of a clean slab, 2 runs (80 atoms): 30 to 284 s each on 16 vCPUs (AMD EPYC).", "RPBE single point of a clean slab, with the search for lower states, in the DFT code (80 atoms): 300 s on 16 vCPUs (AMD EPYC).", "RPBE states of a free atom in the DFT code (1 atoms): 17 s on 8 vCPUs (AMD EPYC).", "RPBE points that settle a minimum, and its search for lower states, in the DFT code (81 atoms): 713 s on 16 vCPUs (Intel Xeon).", "RPBE points that settle a saddle, and its search for lower states, in the DFT code, 2 runs (81 atoms): 329 to 451 s each on 16 vCPUs (AMD EPYC)."]}